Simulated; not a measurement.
{"formula": "CuHg2AlS4", "space_group": "I-4", "property": "surface energy and band edges", "of": {"face": "(1 0 1)", "terminations": ["half a plane of Hg, with S at 0.64 Å, Hg at 1.25 Å, S at 2.10 Å and Al at 2.51 Å beneath it as cut", "half a plane of Hg, with S at 0.85 Å and Cu at 1.25 Å beneath it as cut"]}, "method": {"name": "r²SCAN on a slab", "program": "dft"}, "notes": ["The cut leaves half of one plane on each side, and a face that ends in a whole plane can have very different values.", "The cut breaks 8.6 Hg–S (2.57 to 2.58 Å) and 2.9 Cu–S (2.30 Å) bonds per nm², for the two new faces together.", "The slab's two sides differ, so its energy and stress are their means, and any pair of numbers is in the order of the terminations.", "The slab is bare and stoichiometric. A learned potential (PET-OMat) chose its cut and starting positions, from which r²SCAN relaxed it, with its middle held.", "The values leave out spin–orbit coupling.", "The remaining notes are on the crystal's structure and ground state.", "r²SCAN puts Cu's and Ag's filled d levels too high, so such a compound's gap is typically 0.6 to 1.1 eV too narrow, and can close."], "caution": "Some of these results are doubtful; see the notes after them.", "values": {"mean_surface_energy_J_per_m2": null, "ionisation_energy_eV": null, "electron_affinity_eV": null}, "structure": {"cell": {"a": 5.648, "c": 10.938}, "sites": [["Cu", "2a", 0, 0, 0], ["Hg", "2b", 0, 0, 0.5], ["Hg", "2c", 0, 0.5, 0.25], ["Al", "2d", 0, 0.5, 0.75], ["S", "8g", 0.2057, 0.2531, 0.8745]], "relaxed_in": "r²SCAN", "starting_structure": "a calculated one from the Alexandria database", "slab": {"atoms": 48, "thickness_A": 15.1, "surface_cell": {"a": 5.65, "b": 12.31, "gamma": 90.0}}}, "ground_state": {"method": "r²SCAN", "program": "dft", "energy_above_hull_meV_per_atom": 16, "magnetic_order": "none"}, "notes_on_the_results": {"notes": ["More than 3.5 Å below the face, neighbouring atoms move 0.5 Å against each other as the slab relaxes, so it may no longer be a piece of this crystal. So its figures are unreliable, and none is given as a value."], "on_the_method": {"known_error": "None applies, since it gives no value."}}, "run_times": {"this_property": ["The learned potential PET-OMat, first guess at the structure, which DFT may not use (8 atoms): 17 s on 4 vCPUs (Intel Xeon).", "The learned potential PET-OMat, screening and relaxations of candidate slabs, 4 runs (at most 128 atoms): from 51 s (1 face) to 7.6 min (14 faces) on 16 vCPUs, summing to 11 min.", "r²SCAN single point, 18 runs: from 16 s (16 atoms, 99 k-points) to 6.4 min (96 atoms, 30 k-points, cell with vacuum) on 16 vCPUs, summing to 36 min.", "r²SCAN single point, 7 runs: from 22 s (8 atoms, 225 k-points) to 3.4 min (16 atoms, 650 k-points) on 4 vCPUs, summing to 9.5 min.", "r²SCAN relaxation in a fixed cell, 4 runs (cell with vacuum): from 67 s (48 atoms, 8 k-points, 6 steps) to 2.5 min (48 atoms, 9 k-points, 7 steps) on 16 vCPUs, summing to 7.5 min.", "r²SCAN single point with band energies (80 atoms, 12 k-points, bands at 14 k-points, cell with vacuum): 3.4 min on 16 vCPUs (AMD EPYC).", "r²SCAN single point with band energies (8 atoms, 5×5×5 k-mesh, bands at 1 k-point): 11 s on 4 vCPUs (AMD EPYC).", "HSE06 single point with band energies (8 atoms, 5×5×5 k-mesh, bands at 1 k-point): 32 s on 16 vCPUs (AMD EPYC).", "HSE06 single point (48 atoms, 6 k-points, cell with vacuum): 37 min on 16 vCPUs (AMD EPYC).", "Together these used 26 vCPU-hours.", "These runs were for 6 cuts of its faces together."]}}